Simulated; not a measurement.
{"formula": "MnInF5", "space_group": "C2/c", "property": "phonon spectrum", "method": {"name": "harmonic phonons by finite displacements in r²SCAN+U", "program": "Our DFT code for the forces and phonopy 4.13 for the interpolation, with our own scripts for the force constants and sums", "known_error": "In our tests of r²SCAN, 11 of 136 crystals with a measured structure had an imaginary mode, and in 7 crystals whose lowest mode was at 20i to 73i cm⁻¹, VASP's lay within 9 cm⁻¹ of it."}, "notes": ["The force constants are from frozen waves at 6 distinct wavevectors, on a superlattice that is at least 11 Å across.", "The LO–TO splitting is from Born charges and ε∞ found by perturbation theory in our DFT code with PBEsol+U, on the crystal as relaxed in PBEsol+U, with a U of 3.9 eV on Mn, so the longitudinal modes and the highest frequency are less sure than the rest.", "The optical frequencies at Γ are without the shift of the longitudinal modes.", "The zone's boundary is listed only where a wave doubles the cell.", "The dispersion's lines are in the reciprocal axes of the conventional cell, and run from Γ up to the wave that doubles the primitive cell. A point with * is interpolated, which is least sure for the lowest branches, and can make a real mode imaginary. At ζ = 0 the longitudinal modes have their shift for that direction. A mode with * that lies below the lowest calculated one may be the interpolation's own error.", "A negative frequency is an imaginary one.", "Wavevectors q are in the reciprocal axes of the conventional cell.", "The remaining notes are on the crystal's structure and ground state.", "In our tests on five chlorides and bromides, the gap in r²SCAN with a U was up to 1.5 eV too narrow. We have tested no fluoride, whose gap may be several eV too narrow.", "r²SCAN+U can choose the wrong magnetic order, or give one to a crystal that really has none."], "caution": "Some of these results are doubtful; see the notes after them.", "structure": {"cell": {"a": 8.978, "b": 6.526, "c": 7.869, "beta": 116.07}, "sites": [["Mn", "4e", 0, 0.472, 0.25], ["In", "4a", 0, 0, 0], ["F", "4e", 0, 0.1211, 0.25], ["F", "8f", 0.0262, 0.3068, 0.9563], ["F", "8f", 0.2498, 0.4532, 0.3602]], "relaxed_in": "r²SCAN+U (U = 1.7 eV on Mn)", "starting_structure": "a calculated one from the Alexandria database"}, "values": {"has_imaginary_modes": true, "most_imaginary_frequency_cm-1": -52, "most_imaginary_at": "q = (1/2, 1/2, 0)", "highest_frequency_cm-1": 629, "optical_frequencies_at_gamma_cm-1": [15, 46, 56, 68, 91, 93, 102, 110, 122, 123, 124, 128, 162, 166, 178, 181, 186, 191, 198, 207, 214, 217, 223, 247, 256, 257, 273, 291, 319, 420, 421, 450, 455, 471, 497, 540, 556, 558, 580], "highest_longitudinal_frequency_at_gamma_cm-1": 629, "frequencies_at_zone_boundary_cm-1": {"q = (1/2, 1/2, 0)": [-52, 33, 58, 68, 78, 84, 86, 89, 111, 115, 120, 124, 129, 131, 133, 146, 156, 161, 165, 172, 174, 198, 204, 220, 232, 237, 240, 271, 281, 281, 296, 320, 398, 423, 465, 482, 491, 506, 538, 564, 582, 582], "q = (1, 0, 0)": [-43, 35, 46, 49, 69, 80, 86, 88, 93, 116, 124, 129, 134, 144, 144, 164, 166, 167, 170, 180, 182, 186, 206, 212, 221, 226, 238, 252, 259, 289, 326, 339, 420, 450, 461, 479, 497, 503, 537, 550, 562, 577], "q = (1/2, 1/2, 1/2)": [23, 35, 51, 68, 83, 83, 87, 94, 99, 108, 112, 115, 130, 130, 142, 158, 159, 163, 178, 179, 193, 196, 207, 218, 221, 234, 246, 248, 282, 291, 297, 310, 407, 431, 464, 464, 500, 505, 548, 554, 575, 583], "q = (0, 0, 1/2)": [27, 27, 56, 56, 64, 64, 82, 82, 90, 90, 107, 107, 125, 125, 154, 154, 165, 165, 192, 192, 201, 201, 213, 213, 240, 240, 262, 262, 265, 265, 300, 300, 428, 428, 470, 470, 475, 475, 560, 560, 579, 579], "q = (1, 0, 1/2)": [32, 32, 62, 62, 80, 80, 99, 99, 116, 116, 122, 122, 131, 131, 145, 145, 165, 165, 173, 173, 192, 192, 197, 197, 227, 227, 251, 251, 298, 298, 302, 302, 437, 437, 461, 461, 500, 500, 548, 548, 575, 575]}, "dispersion_cm-1": {"(ζ, 0, 0)": {"ζ = 0": [0, 0, 0, 18, 46, 56, 68, 91, 93, 103, 110, 122, 123, 124, 128, 162, 166, 181, 185, 186, 198, 204, 207, 214, 223, 240, 247, 256, 257, 273, 295, 319, 420, 421, 451, 455, 471, 497, 556, 558, 580, 629], "ζ = 1/2*": [-28, 30, 31, 35, 64, 68, 77, 82, 100, 114, 119, 120, 131, 135, 145, 149, 159, 176, 180, 182, 197, 199, 207, 211, 216, 218, 252, 258, 281, 283, 298, 321, 421, 443, 451, 454, 498, 505, 538, 559, 571, 601], "ζ = 1": [-43, 35, 46, 49, 69, 80, 86, 88, 93, 116, 124, 129, 134, 144, 144, 164, 166, 167, 170, 180, 182, 186, 206, 212, 221, 226, 238, 252, 259, 289, 326, 339, 420, 450, 461, 479, 497, 503, 537, 550, 562, 577]}, "(0, ζ, 0)": {"ζ = 0": [0, 0, 0, 15, 46, 56, 68, 91, 94, 102, 110, 123, 124, 126, 142, 162, 178, 181, 186, 191, 198, 204, 207, 214, 217, 223, 247, 256, 273, 276, 291, 338, 420, 421, 450, 455, 497, 517, 540, 558, 578, 580], "ζ = 1/2*": [-52, 48, 70, 71, 77, 77, 95, 96, 101, 102, 117, 122, 131, 133, 133, 143, 152, 161, 171, 183, 187, 201, 206, 210, 220, 228, 239, 256, 280, 281, 317, 325, 398, 441, 456, 465, 506, 518, 538, 559, 570, 575], "ζ = 1": [-43, 35, 46, 49, 69, 80, 86, 88, 93, 116, 124, 129, 134, 144, 144, 164, 166, 167, 170, 180, 182, 186, 206, 212, 221, 226, 238, 252, 259, 289, 326, 339, 420, 450, 461, 479, 497, 503, 537, 550, 562, 577]}, "(0, 0, ζ)": {"ζ = 0": [0, 0, 0, 46, 54, 56, 68, 91, 93, 102, 115, 122, 124, 128, 150, 162, 166, 178, 181, 186, 193, 198, 207, 214, 223, 247, 256, 257, 272, 273, 294, 319, 420, 421, 455, 471, 475, 505, 556, 558, 576, 580], "ζ = 1/4*": [-17, 36, 50, 51, 56, 60, 72, 81, 93, 96, 105, 119, 125, 128, 152, 159, 161, 179, 185, 187, 197, 197, 215, 220, 221, 249, 254, 259, 268, 274, 294, 312, 423, 426, 456, 472, 475, 494, 557, 560, 577, 580], "ζ = 1/2": [27, 27, 56, 56, 64, 64, 82, 82, 90, 90, 107, 107, 125, 125, 154, 154, 165, 165, 192, 192, 201, 201, 213, 213, 240, 240, 262, 262, 265, 265, 300, 300, 428, 428, 470, 470, 475, 475, 560, 560, 579, 579]}}, "density_of_states": {"bin_width_cm-1": 40, "percent_of_modes": [2, 10, 13, 13, 12, 10, 7, 6, 1, 0, 4, 5, 5, 4, 6, 0], "percent_imaginary": 1.4}, "mean_frequency_cm-1": null, "zero_point_energy_meV_per_atom": null, "vibrational_entropy_J_per_K_mol_atoms": null, "isochoric_heat_capacity_J_per_K_mol_atoms": null}, "ground_state": {"method": "r²SCAN+U", "program": "our DFT code", "energy_above_hull_meV_per_atom": 39, "magnetic_order": "antiferromagnetic"}, "notes_on_the_results": {"notes": ["There are imaginary modes at 2 of the 6 wavevectors that were calculated. The lowest calculated mode is 52i cm⁻¹ at q = (1/2, 1/2, 0). It has 42% of its kinetic energy on F, 36% on Mn and 22% on In, and moves the atoms mostly along c. F moves furthest. So the crystal would distort at 0 K, unless zero-point motion prevents it. Heat can make such a structure stable, which harmonic phonons can't show.", "The sums over the modes don't count as values, since they need every mode to be real. With every imaginary mode, which is 1.4% of all, taken as a real one of the same size, the sums over the zone give a mean frequency of 242 cm⁻¹, a zero-point energy of 45.0 meV per atom, and at 298 K an entropy of 29.6 and a heat capacity of 21.6 J/(K·mol of atoms). The lowest gap in the spectrum runs from 339 to 398 cm⁻¹.", "The forces are those of its calculated antiferromagnetic order at 0 K."]}, "run_times": {"this_property": ["Our DFT code, r²SCAN+U single point (14 atoms, 96 k-points, spin-polarised): 50 s on 4 vCPUs (AMD EPYC).", "Our DFT code, r²SCAN+U single point, 107 runs (spin-polarised): from 11 s (14 atoms, 96 k-points) to 40 s (28 atoms, 48 k-points) on 16 vCPUs (AMD EPYC), summing to 45 min.", "Our DFT code, PBEsol+U single point (14 atoms, 48 k-points, spin-polarised): 13 s on 4 vCPUs (AMD EPYC).", "Our DFT code, PBEsol+U single point (14 atoms, 192 k-points, spin-polarised): 16 s on 16 vCPUs (AMD EPYC).", "Our DFT code, PBEsol+U relaxation (14 atoms, 48 k-points, spin-polarised, 6 steps): 9 s on 16 vCPUs (AMD EPYC).", "Our DFT code, PBEsol+U single point with band energies, 2 runs (14 atoms, 192 k-points, spin-polarised): 19 s (bands at 11 k-points) and 23 s (bands at 109 k-points) on 16 vCPUs (AMD EPYC).", "Our DFT code, PBEsol+U DFPT permittivity and Born charges with their ground state (14 atoms, 75 k-points, further k-points of its own for the field's response, spin-polarised): 43 s on 16 vCPUs (AMD EPYC).", "phonopy, phonon spectrum and thermal properties from given force constants (14 atoms): 7 s on 4 vCPUs (AMD EPYC).", "phonopy, phonon density of states from given force constants (14 atoms): 4 s on 4 vCPUs (AMD EPYC).", "phonopy, phonon dispersion from given force constants (14 atoms): 2 s on 4 vCPUs (AMD EPYC).", "Together these used 13 vCPU-hours."]}}